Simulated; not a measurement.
{"formula": "C7H8O3", "space_group": "P-1", "property": "electric field gradients and quadrupole couplings", "method": {"name": "r²SCAN+rVV10", "program": "dft", "known_error": "In our tests on 74 crystals, 83 quadrupole couplings of various elements lay typically 10% from the measured ones, and within 25% four times in five, though small ones can be far off."}, "notes": ["The gradients are for atoms at rest. Vzz is the tensor's principal value of largest size. A coupling is the size of eQVzz/h, for the isotope's tabulated quadrupole moment Q (Stone, IAEA, INDC(NDS)-0833, 2021). A site's number counts its element's sites in the structure's order.", "Our tests had no ²H. Where water or a CH₃, NH₃ or NH₄ group turns, a measured coupling is an average, and can be far smaller.", "The remaining notes are on the crystal's structure and ground state.", "In a crystal of molecules, the gap in r²SCAN+rVV10 was typically 35 to 45% narrower than by G₀W₀ in our tests."], "caution": "Some of these results are doubtful; see the notes after them.", "values": {"sites": {"C1": {"Vzz_1e21_V_per_m2": 2.2, "asymmetry": 0.3}, "C2": {"Vzz_1e21_V_per_m2": -4.0, "asymmetry": 0.24}, "C3": {"Vzz_1e21_V_per_m2": -3.37, "asymmetry": 0.71}, "C4": {"Vzz_1e21_V_per_m2": 3.59, "asymmetry": 0.44}, "C5": {"Vzz_1e21_V_per_m2": -1.09, "asymmetry": 0.98}, "C6": {"Vzz_1e21_V_per_m2": -2.69, "asymmetry": 0.38}, "C7": {"Vzz_1e21_V_per_m2": 0.97, "asymmetry": 0.27}, "H1": {"Vzz_1e21_V_per_m2": 2.75, "asymmetry": 0.07, "isotope": "2H", "quadrupole_coupling_size_MHz": 0.19, "highest_NQR_line_MHz": 0.145}, "H2": {"Vzz_1e21_V_per_m2": 2.75, "asymmetry": 0.03, "isotope": "2H", "quadrupole_coupling_size_MHz": 0.19, "highest_NQR_line_MHz": 0.144}, "H3": {"Vzz_1e21_V_per_m2": 2.87, "asymmetry": 0.1, "isotope": "2H", "quadrupole_coupling_size_MHz": 0.198, "highest_NQR_line_MHz": 0.154}, "H4": {"Vzz_1e21_V_per_m2": 2.81, "asymmetry": 0.03, "isotope": "2H", "quadrupole_coupling_size_MHz": 0.194, "highest_NQR_line_MHz": 0.147}, "H5": {"Vzz_1e21_V_per_m2": 2.7, "asymmetry": 0.03, "isotope": "2H", "quadrupole_coupling_size_MHz": 0.186, "highest_NQR_line_MHz": 0.141}, "H6": {"Vzz_1e21_V_per_m2": 2.84, "asymmetry": 0.02, "isotope": "2H", "quadrupole_coupling_size_MHz": 0.196, "highest_NQR_line_MHz": 0.148}, "H7": {"Vzz_1e21_V_per_m2": 2.8, "asymmetry": 0.03, "isotope": "2H", "quadrupole_coupling_size_MHz": 0.194, "highest_NQR_line_MHz": 0.146}, "H8": {"Vzz_1e21_V_per_m2": 3.19, "asymmetry": 0.12, "isotope": "2H", "quadrupole_coupling_size_MHz": 0.221, "highest_NQR_line_MHz": 0.172}, "O1": {"Vzz_1e21_V_per_m2": 14.4, "asymmetry": 0.06, "Vzz_axis": "at 31° to its shortest bond (to C)", "isotope": "17O", "quadrupole_coupling_size_MHz": 8.94, "highest_NQR_line_MHz": 2.68}, "O2": {"Vzz_1e21_V_per_m2": -14.9, "asymmetry": 0.38, "Vzz_axis": "at 89° to its shortest bond (to C)", "isotope": "17O", "quadrupole_coupling_size_MHz": 9.22, "highest_NQR_line_MHz": 2.69}, "O3": {"Vzz_1e21_V_per_m2": 15.0, "asymmetry": 0.67, "Vzz_axis": "at 46° to the line to its nearest atom, an H", "isotope": "17O", "quadrupole_coupling_size_MHz": 9.27, "highest_NQR_line_MHz": 2.59}}}, "structure": {"cell": {"a": 7.006, "b": 7.344, "c": 7.529, "alpha": 60.94, "beta": 66.88, "gamma": 74.44}, "sites": [["C", "2i", 0.0365, 0.1857, 0.1775], ["C", "2i", 0.1309, 0.2763, 0.9645], ["C", "2i", 0.1536, 0.7446, 0.1116], ["C", "2i", 0.1696, 0.8769, 0.7393], ["C", "2i", 0.2379, 0.684, 0.2876], ["C", "2i", 0.2589, 0.8401, 0.8987], ["C", "2i", 0.3562, 0.4653, 0.3408], ["H", "2i", 0.1186, 0.1526, 0.2871], ["H", "2i", 0.1096, 0.6878, 0.4279], ["H", "2i", 0.2871, 0.3241, 0.8883], ["H", "2i", 0.2548, 0.3478, 0.3923], ["H", "2i", 0.3404, 0.8002, 0.2379], ["H", "2i", 0.4205, 0.4176, 0.4694], ["H", "2i", 0.4842, 0.4622, 0.2003], ["H", "2i", 0.4899, 0.0444, 0.3196], ["O", "2i", 0.0398, 0.3142, 0.8215], ["O", "2i", 0.2684, 0.9594, 0.5442], ["O", "2i", 0.4484, 0.9, 0.8372]], "relaxed_in": "r²SCAN+rVV10", "starting_structure": "a measured one from the Crystallography Open Database"}, "ground_state": {"method": "r²SCAN+rVV10", "program": "dft", "energy_above_hull_meV_per_atom": 227, "magnetic_order": "none"}, "notes_on_the_results": {"notes": ["By Löwdin's projections, O1's p orbital along the axis of Vzz holds 1.27 electrons, and the two across it 1.68 each on average; O2's p orbital along the axis of Vzz holds 1.85 electrons, and the two across it 1.49 each on average; O3's p orbital along the axis of Vzz holds 1.33 electrons, and the two across it 1.77 each on average. These counts move charge from anions to cations, so they compare only between sites with like neighbours, and to about 0.03 electron. In our tests such counts followed large changes of a gradient, but not always those of about 10%.", "Where the asymmetry is near 1, Vzz's sign and axis say little.", "The remaining notes are on the crystal's structure and ground state.", "Its volume ends 10% smaller than in the measured structure from which it began. The calculation leaves out thermal and zero-point expansion."]}, "run_times": {"this_property": ["r²SCAN+rVV10 single point with electric field gradients (36 atoms, 150 k-points): 14 s on 16 vCPUs (AMD EPYC).", "r²SCAN+rVV10 single point (36 atoms, 150 k-points): 18 s on 16 vCPUs (AMD EPYC).", "Together these used 8.5 vCPU-minutes."]}}